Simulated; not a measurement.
{"material": "amorphous N₂₉H₂₇C₂₃Si₂₁ at 2.923 g/cm³", "family": "covalent amorphous films", "design": {"base": "Si", "second": "N", "second_percent": 29, "third": "H", "third_percent": 27, "fourth": "C", "fourth_percent": 23, "packing": 105}, "nominal_atomic_percent": {"C": 23.0, "H": 27.0, "N": 29.0, "Si": 21.0}, "method": "One cell of this glass, which learned potentials quenched from the melt and DFT then relaxed. One cell's values scatter about the glass's. Springs hindered gas molecules from forming while it was hot, and where there is Si they also hinder any O from bonding to C or H. The density is an input. So fast a quench leaves far more dangling bonds than a real film has, and the composition may really crystallise or unmix. VASP then calculated the cells in r²SCAN+rVV10 at one k-point, without spin. A cell counts as relaxed if no force is over 0.15 eV/Å. A learned potential proposes how the ions follow a strain or a field, and directions in which it slides are pinned. That can leave one cell's modulus a fifth too high. The moduli are Voigt's averages, an upper bound. Neighbours are counted within 0.4 Å of the sum of their covalent radii but not across four-membered rings, and their means are over the atoms other than hydrogen. The mean bond length averages each kind of bond's median, and leaves out bonds to hydrogen. The formation energy is from the elements' crystals and molecules, whose runs had their own cutoff and k-meshes, with no correction. The electrons' responses are plain r²SCAN's. The spectrum is of independent electrons on a finer mesh, with the empty bands raised by HSE06's shift. The index is at 633 nm, from ε∞ in a finite field, with that spectrum's dispersion. A defect's absorption can pull a cell's index below √ε∞.", "check_against_measurements": {"summary": "Against measurements on deposited films, at their measured densities, this method's mean error, and its root-mean-square error in a change, were: Young's modulus 15% high and 31% (9 cases, and 4 with no value); index 31% high and 76% (10 cases, and 7 with no value); dielectric constant κ 4% low and 23% (13 cases, and 1 with no value). Over amorphous materials of all sorts, they were 1% high and 2% for 50 bond lengths, and 1% high and 13% for 53 coordination numbers. The index did no better than predicting no change. No formation energy or thermal conductivity was compared.", "properties": {"Young's modulus": {"bar": "missed, with an error in a change of 31%, against a bar of 22% and 143% for predicting no change", "least_change_taken_as_resolved": "37%"}, "dielectric constant κ": {"bar": "missed, with an error in a change of 23%, against a bar of 15% and 40% for predicting no change", "least_change_taken_as_resolved": "27%"}, "mean bond length": {"bar": "missed, with an error in a change of 2.7% among films, against a bar of 2% and 22% for predicting no change", "least_change_taken_as_resolved": "4%"}, "mean coordination number": {"bar": "missed, with an error in a change of 13% (15% among films), against a bar of 10% and 69% for predicting no change", "least_change_taken_as_resolved": "17%"}}, "failed": {"refractive index": "an error in a change of 76%, against a bar of 3.5% and 18% for predicting no change"}}, "atoms_in_the_cell": {"C": 28, "H": 33, "N": 35, "Si": 26}, "density_g_per_cm3": 2.923, "youngs_modulus_gpa": 243.534, "mean_coordination": 3.551, "mean_bond_length_angstrom": 1.652, "formation_energy_ev_per_atom": -0.385, "pressure_gpa": 19.673, "bulk_modulus_gpa": 218.598, "shear_modulus_gpa": 92.646, "failures": [], "structure_from_the_learned_potential": {"cubic_cell_side_angstrom": 9.667, "positions_angstrom": {"C": [[6.588, 3.627, 1.354], [5.108, 4.026, 1.224], [7.943, 0.087, 1.211], [3.672, 6.289, 0.638], [8.075, 8.562, 3.438], [7.073, 6.132, 0.852], [4.174, 0.698, 2.294], [2.317, 5.754, 0.958], [7.451, 4.865, 1.482], [1.171, 6.653, 1.438], [4.3, 2.806, 1.096], [5.036, 8.171, 9.401], [3.009, 7.904, 7.093], [7.32, 8.444, 8.869], [3.949, 3.212, 8.328], [4.757, 4.924, 2.346], [3.788, 7.443, 9.428], [7.657, 7.408, 2.725], [3.383, 9.433, 1.447], [2.829, 7.567, 8.537], [6.149, 7.471, 8.716], [7.69, 8.48, 0.592], [7.53, 7.356, 1.379], [4.481, 2.177, 9.422], [7.831, 0.166, 2.692], [3.748, 2.132, 2.141], [4.479, 6.305, 1.877], [6.854, 2.88, 2.636]], "H": [[7.269, 6.566, 3.238], [5.363, 6.926, 1.833], [3.896, 4.545, 2.863], [3.518, 9.642, 0.401], [0.641, 7.048, 0.567], [6.677, 3.521, 3.492], [5.097, 4.551, 0.28], [3.736, 8.435, 1.632], [8.899, 0.441, 0.868], [9.123, 8.469, 3.728], [4.921, 9.091, 8.847], [7.187, 0.736, 0.778], [9.251, 6.947, 4.639], [5.198, 0.665, 1.91], [7.571, 5.071, 2.547], [1.99, 6.925, 8.733], [6.985, 9.436, 8.575], [3.408, 3.933, 8.951], [5.087, 4.842, 7.945], [2.465, 4.995, 1.721], [5.376, 8.446, 0.727], [7.893, 2.586, 2.698], [8.457, 0.94, 3.102], [5.699, 1.092, 8.323], [3.788, 1.35, 9.343], [5.545, 4.939, 3.085], [8.316, 2.217, 0.107], [6.207, 2.033, 2.757], [3.876, 6.78, 2.609], [1.938, 5.206, 0.099], [6.824, 0.456, 2.899], [5.882, 7.3, 7.676], [4.082, 5.552, 9.614]], "N": [[4.892, 2.541, 5.14], [1.129, 8.247, 5.013], [8.892, 5.991, 4.599], [1.384, 5.738, 6.857], [0.278, 5.71, 2.1], [6.516, 6.168, 9.276], [9.285, 3.772, 6.517], [3.772, 7.907, 4.076], [1.422, 7.794, 2.303], [0.372, 3.021, 1.263], [5.782, 0.064, 4.594], [1.067, 0.766, 2.996], [4.26, 5.119, 4.94], [3.685, 6.767, 6.473], [7.288, 3.803, 8.197], [2.265, 0.802, 7.573], [4.774, 4.008, 7.464], [2.276, 3.243, 5.883], [9.242, 1.066, 8.11], [1.05, 0.541, 0.299], [0.36, 3.502, 3.854], [8.053, 6.353, 7.095], [0.371, 8.199, 7.783], [1.245, 3.187, 8.478], [7.299, 1.833, 6.199], [6.308, 7.069, 5.13], [7.996, 8.983, 6.221], [6.811, 4.417, 5.586], [5.806, 1.631, 9.214], [3.008, 0.633, 5.001], [2.874, 2.743, 3.099], [9.333, 5.221, 9.115], [5.0, 0.47, 7.074], [1.941, 5.794, 4.237], [0.246, 1.283, 5.48]], "Si": [[9.287, 4.588, 1.051], [4.645, 6.786, 5.094], [2.732, 5.369, 5.785], [0.531, 4.581, 7.768], [7.515, 5.922, 5.542], [1.332, 7.472, 6.606], [0.307, 2.065, 9.452], [1.261, 0.251, 4.635], [0.567, 2.953, 5.427], [3.289, 2.391, 4.723], [8.396, 7.963, 7.504], [8.631, 0.868, 6.552], [7.661, 3.392, 6.615], [4.247, 9.522, 3.932], [2.112, 7.419, 3.831], [0.436, 5.215, 3.715], [0.928, 0.033, 8.346], [1.149, 2.504, 2.699], [1.615, 9.434, 1.709], [7.779, 5.378, 8.428], [2.466, 2.497, 7.552], [5.181, 4.06, 5.807], [5.754, 1.236, 5.84], [6.978, 2.768, 9.476], [3.487, 9.631, 6.761], [6.992, 8.607, 4.906]]}}, "structure_relaxed_by_dft": {"cubic_cell_side_angstrom": 9.667, "positions_angstrom": {"C": [[6.567, 3.624, 1.371], [5.093, 4.052, 1.227], [7.94, 0.123, 1.203], [3.692, 6.326, 0.635], [8.066, 8.532, 3.409], [7.07, 6.132, 0.849], [4.173, 0.71, 2.287], [2.344, 5.745, 0.911], [7.454, 4.849, 1.465], [1.184, 6.614, 1.417], [4.29, 2.825, 1.102], [5.063, 8.224, 9.428], [3.019, 7.893, 7.099], [7.369, 8.449, 8.859], [3.923, 3.215, 8.339], [4.776, 4.961, 2.355], [3.802, 7.493, 9.443], [7.669, 7.364, 2.669], [3.381, 9.403, 1.482], [2.829, 7.62, 8.554], [6.159, 7.515, 8.73], [7.926, 8.467, 0.551], [7.663, 7.341, 1.323], [4.466, 2.175, 9.427], [7.786, 0.147, 2.679], [3.733, 2.139, 2.132], [4.447, 6.343, 1.903], [6.833, 2.881, 2.652]], "H": [[7.192, 6.55, 3.165], [5.306, 7.001, 1.894], [3.942, 4.567, 2.909], [3.523, 9.614, 0.437], [0.627, 7.017, 0.565], [6.653, 3.532, 3.505], [5.092, 4.571, 0.276], [3.751, 8.412, 1.673], [8.84, 0.663, 0.951], [9.128, 8.46, 3.634], [4.942, 9.151, 8.887], [7.111, 0.695, 0.787], [9.245, 6.955, 4.641], [5.206, 0.662, 1.915], [7.609, 5.074, 2.528], [1.998, 6.963, 8.758], [7.03, 9.45, 8.602], [3.372, 3.943, 8.945], [5.115, 4.816, 7.947], [2.5, 4.952, 1.644], [5.423, 8.477, 0.757], [7.876, 2.59, 2.709], [8.369, 0.93, 3.156], [5.695, 1.08, 8.308], [3.774, 1.339, 9.362], [5.599, 4.997, 3.061], [8.306, 2.209, 0.132], [6.204, 2.014, 2.775], [3.781, 6.747, 2.625], [1.964, 5.226, 0.031], [6.761, 0.395, 2.872], [5.865, 7.36, 7.688], [4.162, 5.623, 9.607]], "N": [[4.881, 2.524, 5.142], [1.144, 8.237, 5.0], [8.891, 5.995, 4.587], [1.405, 5.713, 6.857], [0.326, 5.645, 2.079], [6.474, 6.188, 9.264], [9.283, 3.771, 6.521], [3.786, 7.916, 4.096], [1.423, 7.758, 2.295], [0.362, 2.98, 1.253], [5.786, 0.053, 4.599], [1.051, 0.753, 2.993], [4.264, 5.116, 4.941], [3.688, 6.751, 6.491], [7.29, 3.812, 8.226], [2.237, 0.786, 7.552], [4.766, 3.992, 7.464], [2.264, 3.236, 5.879], [9.233, 1.04, 8.117], [1.075, 0.51, 0.292], [0.342, 3.49, 3.849], [8.058, 6.342, 7.091], [0.375, 8.182, 7.748], [1.213, 3.155, 8.479], [7.293, 1.835, 6.218], [6.316, 7.062, 5.12], [8.016, 8.983, 6.186], [6.802, 4.412, 5.604], [5.784, 1.644, 9.179], [2.997, 0.633, 4.995], [2.856, 2.762, 3.101], [9.338, 5.213, 9.107], [4.977, 0.462, 7.067], [1.94, 5.782, 4.236], [0.25, 1.276, 5.486]], "Si": [[9.287, 4.55, 1.033], [4.655, 6.79, 5.114], [2.735, 5.352, 5.774], [0.536, 4.57, 7.776], [7.515, 5.912, 5.541], [1.346, 7.456, 6.594], [0.278, 2.015, 9.458], [1.253, 0.241, 4.629], [0.549, 2.949, 5.424], [3.28, 2.388, 4.717], [8.389, 7.966, 7.485], [8.631, 0.861, 6.556], [7.656, 3.398, 6.643], [4.252, 9.531, 3.931], [2.127, 7.401, 3.822], [0.434, 5.204, 3.704], [0.923, 9.659, 8.355], [1.144, 2.495, 2.684], [1.593, 9.403, 1.704], [7.764, 5.402, 8.456], [2.443, 2.478, 7.558], [5.172, 4.045, 5.804], [5.755, 1.223, 5.842], [6.971, 2.752, 9.492], [3.466, 9.62, 6.756], [7.012, 8.599, 4.882]]}}, "run_times": ["melt and quenches on learned NEPs in LAMMPS, and an anneal on PET-MAD-S 1.6, 6 runs (121 to 122 atoms): 5,522 to 7,152 s each on 4 vCPUs (AMD EPYC, Intel Xeon).", "r²SCAN+rVV10 relaxation in VASP, 6 runs (121 to 122 atoms): 237 to 1,025 s each on 16 vCPUs (AMD EPYC, Intel Xeon).", "r²SCAN response to a field in VASP, 4 runs (121 to 122 atoms): 330 to 872 s each on 16 vCPUs (AMD EPYC, Intel Xeon).", "r²SCAN+rVV10 force constants in VASP, 4 runs (121 to 122 atoms): 403 to 1,069 s each on 16 vCPUs (AMD EPYC, Intel Xeon).", "r²SCAN+rVV10 elastic constants in VASP, 6 runs (121 to 122 atoms): 514 to 861 s each on 16 vCPUs (AMD EPYC, Intel Xeon).", "HSE06 levels in VASP, 4 runs (121 to 122 atoms): 68 to 99 s each on 16 vCPUs (AMD EPYC, Intel Xeon).", "r²SCAN optical spectrum in VASP, 4 runs (121 to 122 atoms): 253 to 351 s each on 16 vCPUs (AMD EPYC, Intel Xeon)."]}